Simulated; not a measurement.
{"formula": "K3Sc3MoO8", "space_group": "C2/m", "property": "band gap", "method": {"name": "HSE06, without phonons or spin–orbit coupling", "program": "dft", "known_error": "In our one test on a magnet of a 4d or 5d metal HSE06's gap was about 2 eV wider than the measured one, and in 44 magnetic insulators of 3d metals it missed by 0.7 eV on average."}, "notes": ["Whether the gap is direct is judged in the zone of the magnetic cell, which is twice as large as the crystal's primitive cell and folds its bands.", "An atomic sphere holds only a third to three quarters of a 4d or 5d ion's spin.", "The remaining notes are on the crystal's structure and ground state.", "The gap in r²SCAN+U may be too narrow, but a U on Mo or W can also open a gap in a crystal that is really a metal.", "r²SCAN+U can choose the wrong magnetic order, or give one to a crystal that really has none.", "With a U, an order of the d orbitals can distort a crystal far more than it really does."], "caution": "Some of these results are doubtful; see the notes after them.", "structure": {"cell": {"a": 11.072, "b": 6.321, "c": 7.188, "beta": 120.84}, "sites": [["K", "2a", 0, 0, 0], ["K", "4e", 0.25, 0.25, 0], ["Sc", "2d", 0, 0.5, 0.5], ["Sc", "4f", 0.25, 0.25, 0.5], ["Mo", "2c", 0, 0, 0.5], ["O", "4i", 0.2232, 0, 0.6717], ["O", "4i", 0.277, 0, 0.3268], ["O", "8j", 0.0235, 0.2392, 0.3303]], "relaxed_in": "r²SCAN+U (U = 2.7 eV on Mo)", "starting_structure": "a calculated one from the Alexandria database"}, "values": {"band_gap_eV": 1.78, "gap_type": "indirect, but nearly direct", "least_direct_gap_eV": 1.8, "sizes_of_the_largest_moments_within_atomic_spheres_μB": {"Mo": 1.09}}, "ground_state": {"method": "r²SCAN+U", "program": "dft", "energy_above_hull_meV_per_atom": 29, "band_gap_eV": 1.57, "magnetic_order": "antiferromagnetic"}, "notes_on_the_results": {"notes": ["HSE06 can hold up moments and open a false gap in a compound of a 4d or 5d metal that is really a metal, as many ruthenates and molybdates are.", "The remaining notes are on the crystal's structure and ground state.", "The crystal's structure is within 0.1 Å of space group R-3m.", "The crystal's relaxation began in space group R-3m with 15 atoms in the primitive cell, and didn't keep that symmetry.", "The lowest calculated mixture of competing phases rests on the fitted energy of Mo, with which that metal's compounds are usually off by 0.1 eV for each of its atoms, and seldom by over 0.3. Alloys and other metal-rich compounds of Mo are left out in r²SCAN+U, and one of them might lower the mixture."]}, "run_times": {"this_property": ["HSE06 single point with band energies, 2 runs (30 atoms, 18 k-points, bands at 7 k-points, spin-polarised): 1.9 to 2.7 min each on 16 vCPUs (Intel Xeon).", "PBEsol+U single point, 2 runs (30 atoms, 8 k-points, spin-polarised): 19 to 29 s each on 4 vCPUs (Intel Xeon).", "PBEsol+U search for the lowest filling of the orbitals (30 atoms, 8 k-points, spin-polarised, light settings): 3.1 min on 4 vCPUs (Intel Xeon).", "Together these used 89 vCPU-minutes."]}}